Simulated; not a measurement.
{"formula": "ZrCrAs2", "space_group": "P-3m1", "property": "optical response and colour of a metal", "method": {"name": "r²SCAN", "program": "dft", "known_error": "In our tests on 21 metals, its reflectance near 633 nm missed the measured one by 4 percentage points in the median, but by 19 to 28 in copper, TiN and AuAl₂, and in an earlier test by 38 in VN."}, "notes": ["The spectrum is that of independent particles, without local fields or spin–orbit coupling. The free electrons' damping isn't calculated, but taken as 0.1 eV. The transitions between bands are smeared by 0.1 eV, and their lifetimes, which would smooth peaks and dips, are left out.", "A reflectance is a flat surface's at normal incidence, and the colour is that of its mirror reflection in daylight. They and ε are means over polarisations. The film is free-standing and has that mean ε, and the sunlight is AM1.5G. The sphere is far smaller than the wavelength, and a value for a range is a mean over photon energy. The dip is the lowest clear local minimum from 390 to 750 nm, and its place is only rough.", "These are the figures of the magnetic order that is given, and can change much with that order. The plasma energy and colour can be far off if the moments are false.", "The lowest plasmon is taken as the first energy at which ε₁ rises through zero with an ε₂ under 2, or under 5 if that zero is sharp. The strongest peak of energy loss can lie far higher. Over 8 eV ε₁ often grazes zero, so the plasmon can be many eV wide, and another zero could have counted. Its energy hasn't been tested against measurement.", "The remaining notes are on the crystal's structure and ground state.", "r²SCAN puts the magnetic metals Cr, Fe and Co too low in energy beside many of their compounds, so one that has been made can seem unstable, most of all where that element is among its competing phases.", "r²SCAN can give a metal moments that are too large, or that the real one lacks, and can choose the wrong order."], "structure": {"cell": {"a": 3.721, "c": 6.263}, "sites": [["Zr", "1a", 0, 0, 0], ["Cr", "1b", 0, 0, 0.5], ["As", "2d", "1/3", "2/3", 0.2752]], "relaxed_in": "r²SCAN", "starting_structure": "a calculated one, made by putting other elements into a structure from the Materials Project or the Crystallography Open Database and relaxing it with the learned potential PET-OMat"}, "values": {"unscreened_plasma_energy_of_free_electrons_eV": 3.05, "least_unscreened_plasma_energy_over_polarisations_eV": 2.19, "polarisation_of_plasmon_and_onset": "across c", "lowest_plasmon_eV": 18.59, "interband_onset_eV": null, "reflectance_percent": {"450 nm": 44, "550 nm": 39, "633 nm": 43, "650 nm": 46}, "permittivity_at_633_nm": {"ε1": 1.0, "ε2": 12}, "dip_in_reflectance": {"wavelength_nm": 570, "reflectance_percent": 39}, "interband_ε2": {"0.5 eV": 46, "0.75 eV": 29, "1 eV": 27, "1.25 eV": 30, "1.5 eV": 19, "2 eV": 11, "3 eV": 12, "5 eV": 11}, "colour_CIELAB": {"L*": 69, "a*": 3, "b*": -3, "C*": 4}, "sunlight_absorbed_by_an_opaque_piece_percent": 50, "daylight_through_a_10_nm_film_percent": 36, "width_of_hyperbolic_range_eV": 0.0, "absorption_of_a_small_sphere_in_water_um2_per_um3": {"400 to 700 nm": 16, "700 to 1350 nm": 6.3}, "mean_interband_ε2_from_800_to_2500_nm": 29}, "ground_state": {"method": "r²SCAN", "program": "dft", "energy_above_hull_meV_per_atom": 15, "magnetic_order": "antiferromagnetic"}, "notes_on_the_results": {"notes": ["The free electrons' plasma energy is 3.05 eV (3.4 across c and 2.2 along c). The plasmon is given for light polarised across c, where the crystal conducts best. That polarisation's ε₁ first rises through zero at 0.74 eV, but with an ε₂ of 26 that is too damped to count as a plasmon. The lowest zero that is sharp, or has little loss, is the plasmon at 18.59 eV.", "Up to 8 eV, the mean ε₂ of the transitions between bands has a local peak of 14 at 2.7 eV. For light polarised across c, the ε₂ of the transitions between bands is already over 1 at 0.3 eV, the lowest energy that is looked at, so no onset is given. A clear window, in which it stays under 1 just above the plasmon, is looked for only where the plasmon lies under 5 eV.", "The absorption of a small sphere of it in water has no strong, clear peak between 0.5 and 5 eV, but rises to 41 μm² per μm³ by 5 eV. The sphere's plasmon needs ε₁ near −3.5 and a small ε₂.", "From 4.87 eV to 5.70 eV, ε₁ is negative for one polarisation and positive for another, and that is the widest of several such stretches. But to count as hyperbolic it has to be larger in size than ε₂ in both, and no such range is 0.05 eV wide. Within that stretch it comes nearest at 5.03 eV, where ε is 1.3 + 11i across c and −1.4 + 12i along c."]}, "run_times": {"this_property": ["r²SCAN single point with independent-particle optics (8 atoms, 1,800 k-points, 122 bands, k·p interpolation between the k-points, spin-polarised): 1.8 min on 16 vCPUs (AMD EPYC)."]}}